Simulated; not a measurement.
{"formula": "SrCoAs2", "space_group": "P4/nmm", "property": "magnetocrystalline anisotropy and orbital moments", "method": {"name": "r²SCAN with spin–orbit coupling, in the projected form, by second variation, summed by tetrahedra", "program": "dft", "known_error": "On 20 ferromagnetic metals in our tests, given their measured structures and orders, it had the measured easy direction for 16 and the anisotropy constant within a factor of two for 10, but another order can reverse its sign. r²SCAN has no unique form for spins that can tilt. On 60 random magnets with small cells, in the DFT code but with smearing, older PAW data and coarser k-meshes, the spin–orbit part in its multicollinear form, which we trust less, differed from the projected form's by a median of 21%, and had the other sign for 6. In the projected form, second variation came within 10% of self-consistent runs for 56 of the 58 of those that had both."}, "notes": ["In the calculated order, spins are opposed in half of the Co–Co pairs at 2.80 Å and in all at 3.97 Å. The real crystal's pattern can be another.", "The anisotropy is for 0 K, and includes the dipolar energy. We haven't tested the orbital moments against measurements.", "The remaining notes are on the crystal's structure and ground state.", "r²SCAN puts the magnetic metals Cr, Fe and Co too low in energy beside many of their compounds, so one that has been made can seem unstable, most of all where that element is among its competing phases.", "r²SCAN can give a metal moments that are too large, or that the real one lacks, and can choose the wrong order."], "caution": "The crystal's structure or ground state is in some doubt; see the notes after the results.", "values": {"anisotropy_constant_MJ_per_m3": 0.65, "anisotropy_energy_meV_per_magnetic_atom": 0.34, "easy_axis": "[1 −1 0]", "direction_is_clear_of_the_k_point_error": true, "orbital_moments_μB": {"spins along [1 −1 0]": {"Co": 0.075}, "spins along [110]": {"Co": 0.045}}}, "structure": {"origin_choice": 2, "cell": {"a": 3.965, "c": 10.682}, "sites": [["Sr", "2c", 0.25, 0.25, 0.2659], ["Co", "2a", 0.75, 0.25, 0], ["As", "2b", 0.75, 0.25, 0.5], ["As", "2c", 0.25, 0.25, 0.8848]], "relaxed_in": "r²SCAN", "starting_structure": "a calculated one from the Alexandria database"}, "ground_state": {"method": "r²SCAN", "program": "dft", "energy_above_hull_meV_per_atom": 71, "magnetic_order": "antiferromagnetic", "kind_of_order_is_decided_in_this_method": false}, "notes_on_the_results": {"notes": ["Spin–orbit coupling is added to the collinear state by second variation. In r²SCAN the spin moments within atomic spheres are Co ±1.14 μB.", "The easiest direction is [1 −1 0]. Spins along [110] cost 0.340 meV per magnetic atom more, and along c, the hardest, 0.350. The barrier between the first two is K = 0.65 MJ/m³, to within about 0.01 from the k-points and how they are summed. The order has less symmetry than the crystal, and these directions are for one of its domains.", "In meV per magnetic atom, the energy along [110] less that along [1 −1 0] is made of +0.326 from spin–orbit coupling in second variation with smearing, −0.001 from removing the smearing and +0.015 from the dipolar fields between the atoms (without a sample's shape). Half the change in each element's spin–orbit energy is Sr +0.012, Co +0.335, As −0.028. That splits what two elements cause together equally between them, and would add up to the first part if second order were exact.", "Orbital moments are means over a site's atoms, projected on orthogonalised (Löwdin) atomic orbitals, in second variation, and positive where parallel to the atom's spin.", "The dipolar part is summed over the spin density of the run without spin–orbit coupling. It leaves out each atom's field on itself, taking an atom to be all the points that lie nearest to it. With touching spheres as the atoms, it would be +0.014 meV per magnetic atom, in place of +0.015.", "In its projected form, r²SCAN sees the spin density only along the direction that is being tested, so a tilt of the spins away from that direction has no exchange field.", "The finest k-mesh has 1,024 points. The directions' energies are summed on it by tetrahedra, which have no smearing but converge more slowly with the k-mesh. The density, the spin and orbital moments and the elements' shares have a Gaussian smearing of 0.1 eV. The PAW data and the cutoff, of 561 eV, are the defaults of the DFT code.", "The remaining notes are on the crystal's structure and ground state.", "The magnetic order is undecided, since the lowest states are too close to rank with confidence.", "In its magnetic order, a distortion strains the crystal by up to 1.0%, which is averaged out in the structure that is given."]}, "run_times": {"this_property": ["r²SCAN single point (16 atoms, 128 k-points, spin-polarised): 56 s on 8 vCPUs (Intel Xeon).", "NumPy and SciPy, dipolar sum over the spin density: 11 s on 8 vCPUs (Intel Xeon).", "r²SCAN single point with force-theorem magnetic anisotropy, continued from the converged state, 2 runs (16 atoms, 128 k-points, spin-polarised): 2.0 min and 6.2 min (1,024-point k-mesh for the non-self-consistent bands) on 8 vCPUs (Intel Xeon).", "Together these used 74 vCPU-minutes."]}}